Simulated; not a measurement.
{"formula": "Na2MgInF7", "space_group": "Pnma", "property": "band gap under pressure", "method": {"name": "r²SCAN, from cells of slightly less and more volume with the shape and atoms relaxed, at 0 K", "program": "dft", "known_error": "In our tests of r²SCAN on nine mostly stiff crystals without moments, the gap's dE/d ln V was on average 1.0 eV from the measured one and its dE/dP 7 meV per GPa, though a soft crystal's error per GPa can be many times that."}, "notes": ["The remaining notes are on the crystal's structure and ground state.", "The gap of a halide in r²SCAN is typically 25 to 35% too narrow, by our tests."], "caution": "Some of these results are doubtful; see the notes after them.", "values": {"gap_slope_with_pressure_meV_per_GPa": null, "gap_slope_with_log_volume_eV": null, "least_direct_gap_slope_with_log_volume_eV": null, "hydrostatic_bulk_modulus_GPa": 56.6}, "structure": {"cell": {"a": 10.229, "b": 7.282, "c": 7.459}, "sites": [["Na", "4a", 0, 0, 0], ["Na", "4c", 0.232, 0.25, 0.2584], ["Mg", "4b", 0, 0, 0.5], ["In", "4c", 0.2263, 0.25, 0.7321], ["F", "4c", 0.0661, 0.25, 0.4872], ["F", "4c", 0.1367, 0.25, 0.9836], ["F", "4c", 0.3451, 0.25, 0.5101], ["F", "8d", 0.1248, -0.007, 0.704], ["F", "8d", 0.1353, 0.5538, 0.3207]], "relaxed_in": "r²SCAN", "starting_structure": "a measured one from the Crystallography Open Database"}, "ground_state": {"method": "r²SCAN", "program": "dft", "energy_above_hull_meV_per_atom": 0, "band_gap_eV": 5.98, "magnetic_order": "none"}, "notes_on_the_results": {"notes": ["With 2% less and more volume (steps of 0.02 in ln V), and the shape and atoms relaxed, the pressure changes by +1.25 and −1.01 GPa, which is a bulk modulus of 56.6 GPa. Each 1% of volume changes a by 0.31%, b by 0.27% and c by 0.42%.", "The r²SCAN gap changes by +57 meV when squeezed and by −41 meV when stretched. Those make no single slope. The squeezed side alone gives a dE/d ln V of −2.85 eV and the stretched side −2.07, and neither counts as a result.", "The least direct gap changes by +46 meV when squeezed and by −33 meV when stretched. Those make no single slope. The squeezed side alone gives a dE/d ln V of −2.28 eV and the stretched side −1.65, and neither counts as a result.", "The remaining notes are on the crystal's structure and ground state.", "The crystal's relaxation moved far from the starting structure."]}, "run_times": {"this_property": ["r²SCAN relaxation in a fixed cell, 6 runs (44 atoms, 72 k-points): from 14 s (1 step) to 38 s (6 steps) on 16 vCPUs (AMD EPYC), summing to 3.1 min.", "r²SCAN single point with band energies, 3 runs (44 atoms, 24 k-points): from 16 s to 22 s (both of those: bands at 34 k-points) on 16 vCPUs (AMD EPYC), summing to 57 s.", "Together these used 64 vCPU-minutes."]}}